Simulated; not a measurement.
{"formula": "CuPS3", "space_group": "P4_2/mnm", "property": "refractive index and optical absorption", "method": {"name": "r²SCAN by independent particles, moved to HSE06's gap, without excitons, local fields, phonons or spin–orbit coupling", "program": "dft", "known_error": "In our tests on 54 crystals with direct gaps over 1.2 eV, it missed the refractive index measured below the gap by 3% on average, while Abbe numbers were about a quarter too high, and absorption near the edge was often only half the measured."}, "notes": ["Local fields, which are strong in a molecule or a molecular ion, would lower the index most along its bonds, and can halve the birefringence.", "The onsets share the error of HSE06's gap. In our tests on 80 compounds of Cu or Ag, HSE06 missed the measured gap by 0.35 eV on average, and was usually too narrow.", "The remaining notes are on the crystal's structure and ground state.", "r²SCAN puts Cu's and Ag's filled d levels too high, so such a compound's gap is typically 0.6 to 1.1 eV too narrow, and can close."], "structure": {"cell": {"a": 5.318, "c": 14.904}, "sites": [["Cu", "4d", 0, 0.5, 0.25], ["P", "4e", 0, 0, 0.0957], ["S", "4f", 0.209, 0.209, 0], ["S", "8j", 0.2671, 0.2671, 0.3365]], "relaxed_in": "r²SCAN", "starting_structure": "a calculated one from the Materials Project"}, "values": {"refractive_index_at_long_wavelengths": 2.51, "electronic_permittivity": 6.28, "refractive_index_at_589_nm": 2.75, "refractive_index_at_589_nm_by_polarisation": {"across c": 2.63, "along c": 2.99}, "birefringence_at_long_wavelengths": 0.239, "birefringence_at_589_nm": 0.359, "abbe_number": null, "onset_of_direct_absorption_at_1_per_μm_eV": 2.55, "onset_above_band_gap_eV": 0.32, "onset_of_direct_absorption_at_10_per_μm_eV": 2.74, "direct_absorption_at_589_nm_per_μm": 0, "efficiency_of_an_ideal_solar_cell_0.5_μm_thick_by_direct_absorption_percent": 10.9}, "ground_state": {"method": "r²SCAN", "program": "dft", "energy_above_hull_meV_per_atom": 0, "magnetic_order": "none"}, "notes_on_the_results": {"notes": ["Every transition is moved up by 0.88 eV, which makes the least direct gap 2.39 eV, as in HSE06. The band gap in HSE06 is 2.24 eV, and without phonons nothing is absorbed between the two.", "The transition across r²SCAN's least direct gap, at Z, is weak: its Kane energy 2|p|²/m is 0.01 eV, as a mean over polarisations (0.02 across c and 0.00 along c). Several states lie at each end, and the Kane energy is summed over those at one end. The first transition at that point whose mean Kane energy is 1 eV or more lies 0.82 eV higher.", "Some polarisation reaches 1 per μm at 2.51 eV, and at 2.62 eV all of them do, a spread of 0.12 eV. By axis, it is first reached at 2.51 eV across c and 2.62 eV along c.", "Up to 9 eV, the mean ε₂, smoothed, has 5 peaks, of which the lowest in energy and the most prominent are 9.1 at 3.4 eV, 6.4 at 5.7 eV, 6.4 at 6.9 eV and 8.6 at 8.8 eV.", "The mean index rises by 0.3486 from 656 to 486 nm, for an Abbe number of 5.0, which doesn't count, since the crystal absorbs at or near those wavelengths.", "Sunlight (AM1.5G) offers 10.0 mA/cm² above the band gap of 2.24 eV, of which a film 500 nm thick on a mirror, with no reflection at its front, absorbs 6.1. With only the radiative loss of a perfect absorber with that gap, a film's efficiency would be 10.9%."]}, "run_times": {"this_property": ["HSE06 single point with band energies (20 atoms, 36 k-points, bands at 4 k-points): 2.3 min on 16 vCPUs (AMD EPYC).", "r²SCAN single point with independent-particle optics, 2 runs (20 atoms, 36 k-points): 27 s (1 k-point for the optics, 33 empty bands) and 7.4 min (80 empty bands) on 4 vCPUs (Intel Xeon).", "Together these used 68 vCPU-minutes."]}}